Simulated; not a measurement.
{"formula": "Rb4KReO6", "space_group": "C2/m", "property": "relaxed structure and formation energy", "method": {"name": "r²SCAN", "program": "dft", "known_error": "On oxides and halides in our tests, it missed measured formation enthalpies by 0.07 eV per atom and volumes by 1% on average. Its competing phases and elements may have used any of our builds. Put on one zero, their energies agreed within 0.13 meV per atom in nine of ten, but about one magnetic run in fifty ended in another state."}, "notes": ["A learned potential took the relaxation's first steps, and DFT finished it. No distortion of lower symmetry was looked for, except any that an order of spins or orbitals brings, so the crystal may be unstable against one.", "The values with spin–orbit coupling rest on a further run, with no atom moved. All the others leave it out.", "The hull is built from a list of measured and predicted phases of these elements, in the same method. Most of those were relaxed by a learned potential and then loosely by DFT, which in a few left the potential's cell as it was.", "In our tests the cohesive energies of 22 transition metals missed by 0.4 eV per atom on average, and a compound carries its elements' errors in proportion.", "A label such as Rb1 counts that element's sites, in the structure's order.", "The formation energy is relative to bcc Rb, bcc K, hcp Re and O₂ molecules.", "Our list of phases has no other structure of this formula, so none was compared.", "The gap in r²SCAN is typically 20 to 30% too narrow, by our tests."], "values": {"formation_energy_eV_per_atom": -1.788, "energy_above_hull_meV_per_atom": 3, "cohesive_energy_eV_per_atom": 4.16, "band_gap_eV": 2.74, "gap_is_direct": false, "least_direct_gap_eV": 2.78, "density_g_per_cm3": 4.98, "volume_Å3_per_atom": 18.43, "magnetic_order": "none", "formation_energy_with_spin_orbit_eV_per_atom": -1.783, "band_gap_with_spin_orbit_eV": 2.68, "least_direct_gap_with_spin_orbit_eV": 2.72, "dimensions_of_bonding": 3, "is_polar": false, "nearest_neighbours_Å": {"Re–O": 1.89, "K–O": 2.61, "Rb–O": 2.72}, "neighbours": {"Rb1": "6 O (2 at 2.72, 2 at 2.77 and 2 at 3.29 Å)", "Rb2": "6 O (2 at 2.78, 2 at 2.80 and 2 at 2.84 Å)", "K": "6 O (4 at 2.61 and 2 at 3.53 Å) [4 more O at 4.03 to 4.08 Å]", "Re": "6 O (2 at 1.89 and 4 at 1.90 Å) [ReO₆ octahedron]", "O1": "1 Re at 1.89 Å, 4 Rb (2 at 2.72 and 2 at 2.78 Å) and 1 K at 3.53 Å", "O2": "1 Re at 1.90 Å, 1 K at 2.61 Å and 4 Rb (3 at 2.77 to 2.84 and 1 at 3.29 Å)"}, "shortest_distances_of_other_pairs_Å": {"K–Re": 3.59, "Rb–Rb": 3.59, "Rb–K": 3.71, "Rb–Re": 3.73}, "lowest_mixture_of_other_formulas": [{"formula": "Rb5ReO6", "space_group": "C2/m", "share_of_atoms": 0.5, "formation_energy_eV_per_atom": -1.776, "structure_is_by_analogy": true}, {"formula": "Rb3K2ReO6", "space_group": "C2/m", "share_of_atoms": 0.5, "formation_energy_eV_per_atom": -1.806, "structure_is_from": "OQMD"}], "energy_above_that_mixture_meV_per_atom": 3}, "structure": {"cell": {"a": 6.609, "b": 11.369, "c": 6.394, "beta": 112.99}, "sites": [["Rb", "4g", 0, 0.3304, 0], ["Rb", "4h", 0, 0.1664, 0.5], ["K", "2a", 0, 0, 0], ["Re", "2d", 0, 0.5, 0.5], ["O", "4i", 0.3308, 0, 0.6796], ["O", "8j", 0.186, 0.3821, 0.691]], "relaxed_in": "r²SCAN", "before_relaxation": {"source": "a calculated one from the Open Quantum Materials Database", "space_group": "C2/m", "cell": {"a": 6.552, "b": 11.393, "c": 6.371, "beta": 112.01}, "sites": [["Rb", "4g", 0, 0.331, 0], ["Rb", "4h", 0, 0.1668, 0.5], ["K", "2a", 0, 0, 0], ["Re", "2d", 0, 0.5, 0.5], ["O", "4i", 0.3249, 0, 0.6836], ["O", "8j", 0.1877, 0.3812, 0.6922]]}}, "notes_on_the_results": {"notes": ["No moments survive from a start with parallel spins.", "The band gap is indirect, from a point near k = (0.15, 0, 0.27) to the zone-boundary point k = (0, 1, 0). The least direct gap lies at the zone-boundary point k = (0, 1, 0). Here k is in the reciprocal axes of the conventional cell."]}, "run_times": {"relaxation_and_ground_state": ["The learned potential PET-MAD, first guess at the structure, which DFT may not use (12 atoms): 10 s on 4 vCPUs (Intel Xeon).", "r²SCAN single point, 3 runs (12 atoms): from 11 s (3×3×3 k-mesh) to 19 s (40 k-points, spin-polarised) on 4 vCPUs, summing to 48 s.", "r²SCAN relaxation (12 atoms, 40 k-points, 6 steps): 14 s on 4 vCPUs (AMD EPYC).", "r²SCAN single point with band energies (12 atoms, 40 k-points, bands at 119 k-points): 10 s on 16 vCPUs (AMD EPYC).", "r²SCAN single point with band energies, 2 runs (12 atoms, 40 k-points): 15 s (bands at 62 k-points) and 28 s (bands at 36 k-points) on 4 vCPUs.", "r²SCAN+SOC single point with band energies (12 atoms, 3×3×3 k-mesh, bands at 10 k-points): 6 s on 16 vCPUs (AMD EPYC).", "Together these used 12 vCPU-minutes."]}}